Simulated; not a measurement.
{"formula": "AgNiRuF6", "space_group": "P-31c", "property": "lattice thermal conductivity", "of": {"temperature_K": 300}, "method": {"name": "the phonons' Boltzmann equation with three-phonon, four-phonon and isotope scattering but none by spins, and wave-like tunnelling between branches, on forces from r²SCAN+U", "program": "The DFT code, phono3py 4.13 and FourPhonon 1.3, with our own scripts for the force constants", "known_error": "Our test against measurement left out runs that failed such a check."}, "notes": ["The crystal is taken as perfectly ordered, and any mixing of its elements on one kind of site, as in a solid solution, would usually lower the conductivity, and greatly if their masses differ widely.", "The forces are those of the ferromagnetic state that was calculated, at 0 K. Heat that the spins carry is left out, and so is their scattering of phonons. That scattering would lower the lattice's part, above all where the spins are disordered. In our test at 300 K, MnF₂, MnO and MnTe, and NiO and Fe₂O₃ with a U, came out at 0.7 to 1.4 times their measured conductivities, but Cr₂O₃ at 3.4 times.", "Wavevectors q are in the reciprocal axes of the conventional cell.", "The remaining notes are on the crystal's structure and ground state.", "r²SCAN+U can choose the wrong magnetic order, or give one to a crystal that really has none."], "caution": "Some of these results are doubtful; see the notes after them.", "values": {"conductivity_W_per_m_K": null}, "structure": {"cell": {"a": 5.315, "c": 10.381}, "sites": [["Ag", "2b", 0, 0, 0], ["Ni", "2c", "1/3", "2/3", 0.25], ["Ru", "2d", "2/3", "1/3", 0.25], ["F", "12i", 0.0012, 0.3558, 0.6485]], "relaxed_in": "r²SCAN+U (U = 2.4 eV on Ni)", "starting_structure": "a calculated one from the Alexandria database"}, "ground_state": {"method": "r²SCAN+U", "program": "dft", "energy_above_hull_meV_per_atom": 56, "magnetic_order": "ferromagnetic", "kind_of_order_is_decided_in_this_method": false}, "notes_on_the_results": {"notes": ["Those differ slightly, which adds to the error of any difference between the runs, and can by itself fail a check.", "The conductivity isn't settled, since the fitted force constants miss the harmonic forces by 5.6%, where the limit is 5%. That is a failure of the fit, which in a magnet or a metal can come of the electrons changing their state as the atoms move.", "The solution itself came to 1.56 W/(m K), as a mean over directions. That and the figures below may be far off, and count as no values. The force constants were fitted to the forces in 76 randomly displaced supercells, with Born charges found by perturbation theory with PBEsol+U, on the crystal as relaxed in that, with a U of 6.2 eV on Ni and 3.5 eV on Ru.", "By direction, the solution came to 1.89 W/(m K) in the plane of a and b, and 0.90 along c.", "The heat capacity is 2.52 MJ/(m³ K). In displacements as large as classical thermal motion's, the cubic forces are 22% of the harmonic ones. The strongest bonds set that figure, which says little of a loosely held atom. Over all the modes, most of which carry little heat, the phonons' widths are on average 4.5% of their frequencies. Four-phonon collisions make 12% of the scattering of those that carry the heat.", "Half of the heat is carried by phonons below 48 cm⁻¹, and nine tenths below 164, in a spectrum that reaches 534 and whose widest gap runs from 249 to 282. Half is carried by free paths of over 6.0 nm, in modes that hold 2.1% of the heat capacity. Half is carried by phonons that are faster than 1.6 km/s, and half by those that live longer than 3.6 ps. These medians follow whichever modes still carry the heat, so more scattering can raise them. Those figures are of the mean over directions. In the worst one, half of the heat is carried by modes that hold 0.55% of the heat capacity, and the carriers' velocities have a median component that way of 1.3 km/s, and their lifetimes a median of 5.5 ps. In the best, those are 1.5%, 1.4 km/s and 3.5 ps.", "By frequency, in steps of 25 cm⁻¹ from zero, the shares of the heat are 16, 36, 26, 4, 5, 2, 1, 2, 2 and 1%, with 5% above 250. By branch, counted from the lowest at each wavevector, the first 6 carry 15, 18, 22, 9, 8 and 7%, and the other 48 together 21%.", "These are the 8 modes with the largest shares of the heat on this mesh of 405 wavevectors, each with its number of equivalent wavevectors, its frequency, speed and lifetime, and their joint share: branch 3 at q = (1/9, 0, 0), ×6, 35 cm⁻¹, 4.2 km/s, 10 ps, 6.9%; branch 3 at q = (1/9, 0, 1/5), ×12, 41 cm⁻¹, 3.9 km/s, 5.6 ps, 5.2%; branch 2 at q = (1/9, 0, 1/5), ×12, 20 cm⁻¹, 2.0 km/s, 14 ps, 3.6%; branch 1 at q = (1/9, 0, 1/5), ×12, 16 cm⁻¹, 1.6 km/s, 16 ps, 2.5%; branch 3 at q = (0, 0, 1/5), ×2, 20 cm⁻¹, 3.1 km/s, 21 ps, 2.2%; branch 2 at q = (1/9, 0, 0), ×6, 17 cm⁻¹, 2.1 km/s, 12 ps, 2.1%; branch 1 at q = (1/9, 0, 2/5), ×12, 24 cm⁻¹, 1.6 km/s, 16 ps, 1.9%; branch 5 at q = (1/9, 0, 2/5), ×12, 52 cm⁻¹, 3.1 km/s, 3.6 ps, 1.7%. The modes nearest Γ also stand for the longer waves that the mesh misses, so their shares, and those of the lowest frequencies, depend on the mesh.", "It would be 12% higher without four-phonon scattering, the same with one isotope of each element, and the same by relaxation times, which treat every collision as resisting the flow. Tunnelling between modes gives 22% of it, or 0.34 W/(m K), which is left out of the shares of the heat above. Our own correction for the longest sound waves, which phono3py's mesh samples poorly, gives 9% of the conductivity. In grains of 100 nm, whose walls scatter every phonon, it is 1.42 W/(m K), or 91% as much. That includes 0.34 W/(m K) of tunnelling, which was calculated again with the walls' scattering added to the modes' widths. Of the heat in those grains, tunnelling aside, half is carried below 52 cm⁻¹ and nine tenths below 186, and the lowest three branches carry 51%. With tunnelling, the conductivity within such a grain is 1.73 W/(m K) along a, 1.73 along b and 0.79 along c. Tunnelling isn't calculated again for the mean values without four-phonon scattering and with one isotope of each element, but is held at 0.34 W/(m K).", "By the fitted force constants, the lowest optical mode at Γ is 46 cm⁻¹, moving the atoms mostly perpendicular to c, with 42% of its kinetic energy on F, 37% on Ru and 22% on Ni; and the lowest mode of the waves that double the cell, at A, is 30 cm⁻¹, moving the atoms mostly perpendicular to c, with 32% of its kinetic energy on F, 28% on Ru, 23% on Ag and 16% on Ni. Under 40 cm⁻¹ the fit can be off by tens of cm⁻¹, and can hide a weak instability. A mode can be low because its atoms are heavy, so these shares needn't show which atom is held most loosely.", "At 300 K its phonons are strongly damped. Heat then also shifts their frequencies, which is left out, and can change the value by a third or more.", "A separate calculation of its harmonic spectrum, by frozen waves, found no imaginary mode at its own wavevectors.", "The remaining notes are on the crystal's structure and ground state.", "The magnetic order is undecided, since the lowest states are too close to rank with confidence.", "The gap depends on the order: in r²SCAN+U and on the same k-points, another state, with opposed spins and no net moment, has a gap that is 0.06 eV wider.", "The crystal has moments on Ru, which has no U, and in our tests on such compounds the gap in r²SCAN+U was typically a third of HSE06's.", "The ground state leaves out spin–orbit coupling, which is strong on Ru, and can change or remove the moments, and with them the order and any gap."]}, "run_times": {"this_property": ["Drawing of randomly displaced supercells: 2 s on 4 vCPUs (AMD EPYC).", "r²SCAN+U single point, 81 runs (spin-polarised): from 30 s (54 atoms, 2×2×2 k-mesh) to 12 min (90 atoms, 2×2×2 k-mesh) on 16 vCPUs, summing to 3.6 h.", "r²SCAN+U single point, with its SCF unconverged (90 atoms, 6 k-points, spin-polarised): 20 min on 16 vCPUs (Intel Xeon).", "r²SCAN+U single point (90 atoms, 6 k-points, spin-polarised): 76 min on 32 vCPUs (Intel Xeon).", "PBEsol+U single point (18 atoms, 48 k-points, spin-polarised): 40 s on 4 vCPUs (Intel Xeon).", "PBEsol+U search for the lowest filling of the orbitals, 2 runs (18 atoms, 12 k-points, spin-polarised, light settings): 9 s to 5.8 min each on 4 vCPUs (Intel Xeon).", "PBEsol+U single point, 4 runs (18 atoms, spin-polarised): from 11 s (32 k-points, light settings) to 37 s (196 k-points) on 4 vCPUs (Intel Xeon), summing to 78 s.", "PBEsol+U relaxation (18 atoms, 48 k-points, spin-polarised, 5 steps): 41 s on 4 vCPUs (Intel Xeon).", "PBEsol+U single point with band energies, 2 runs (18 atoms, 196 k-points, spin-polarised): 17 s (bands at 36 k-points) and 20 s (bands at 21 k-points) on 16 vCPUs (Intel Xeon).", "PBEsol+U DFPT permittivity and Born charges with their ground state (18 atoms, 75 k-points, 144-point k-mesh for the field's response in a reduced basis, spin-polarised): 5.1 min on 16 vCPUs (Intel Xeon).", "phono3py and FourPhonon, phonon Boltzmann transport with three-phonon scattering and randomly sampled four-phonon processes, after a fit of force constants to given forces (18 atoms, 405 three-phonon q-points): 4.0 min on 16 vCPUs (AMD EPYC).", "Together these used 107 vCPU-hours."]}}